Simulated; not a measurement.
{"material": "amorphous Mg₀.₇La₀.₃O₁.₁₅ on GaN", "family": "amorphous insulators on GaN and silicon carbide", "design": {"channel": "GaN", "host": "Mg", "guest": "La", "share": 0.3, "nitrogen": 0}, "what": "one periodic stack of amorphous Mg₀.₇La₀.₃O₁.₁₅ and GaN(0001), with two interfaces", "formula": "Ga120La16Mg38H18N120O71", "method": "Quenched from the melt with the learned potential PET-MAD, and partly relaxed in r²SCAN with the channel's inner planes held. The barriers use this stack's line-up, HSE06 edges for the channel, and dielectric-dependent PBE0 edges for the vibrating glass. The channel is two mirrored halves, whose backs are capped with hydrogen and face each other across a gap.", "check_against_measurements": {"summary": "Barriers for holes were compared with 18 photoemission values from three groups, mostly of simple oxides on GaN. A change of insulator within one group's values was 0.63 eV off, against 1.03 eV for predicting no change, but among the metal oxides alone it was hardly better than predicting no change. Barriers for electrons failed the same check (1.6 eV off, no better than no change), and oxynitrides, the interface's own dipole and the other properties are unchecked.", "properties": {"barrier for holes": {"bar": "missed, with an error in a change of 0.63 eV, where 0.5 was allowed and predicting no change gives 1.03", "least_change_taken_as_resolved": "0.65 eV"}}, "failed": {"barrier for electrons": "an error in a change of 1.63 eV, against a bar of 0.50 and 1.60 for predicting no change"}}, "known_limit": "Against 12 measured cases on GaN and SiC, ten of this method's conduction edges were within about 0.8 eV, as often high as low. MgO's was about 3 eV too low, and that of an oxide of Al and Ti 1.5 eV too high. So a change in the barrier for electrons between insulators was no better than predicting none.", "caveats": ["By our own rule, a cell is partly crystallised if its cations' strongest Bragg peak is over half a perfect crystal's. Glassy ones have 0.15 to 0.4 of it, and some lie between.", "The hybrid's gaps of these glasses can miss those of real films by about 2 eV either way. Silica's is 9.9 eV against a measured 8.9 (Afanas'ev and Stesmans, 2000), and MgO's barriers on GaN are 2.3 eV for holes and 0.1 for electrons, against a measured 1.2 and 2.8 (Supardan and colleagues, 2019)."], "why_null": "On GaN, this method put the conduction edge about 3 eV too low for MgO, and 1.5 eV too high for an oxide of Al and Ti, so it gives no barrier for electrons for insulators like those.", "against_photoemission": "This very pair wasn't compared. In the check's MgO on GaN, the insulator's conduction edge over the channel's valence edge is 2.91 eV below one group's measured value, and the barrier for holes is 1.12 eV above one group's measured value. This design may miss by another amount.", "quench_ps": 13.8, "partly_crystallised": false, "strongest_bragg_peak_of_the_cations": 0.235, "barriers_ev": {"electrons": null, "holes": 0.55}, "r2scan_gap_at_one_k_point_ev": 1.959, "largest_force_left_ev_angstrom": 0.408, "structure_from_learned_potential": {"lattice_angstrom": [[9.567, 5.524, 0.0], [-9.567, 5.524, 0.0], [0.0, 0.0, 47.214]], "sites_fractional": [["Ga", 0.998, 0.5016, 0.5962], ["Ga", 0.1696, 0.8351, 0.5963], ["Ga", 0.0042, 0.0026, 0.5861], ["Ga", 0.1662, 0.3366, 0.5949], ["Ga", 0.338, 0.6654, 0.598], ["Ga", 0.3369, 0.1697, 0.5938], ["Ga", 0.5045, 0.5021, 0.5952], ["Ga", 0.6649, 0.8332, 0.5865], ["Ga", 0.4957, 0.0007, 0.5942], ["Ga", 0.6659, 0.3306, 0.5928], ["Ga", 0.8379, 0.6754, 0.5929], ["Ga", 0.8314, 0.168, 0.5982], ["N", 0.17, 0.6673, 0.5829], ["N", 0.33, 1.0, 0.5801], ["N", 0.1683, 0.1711, 0.5799], ["N", 0.3366, 0.5014, 0.5815], ["N", 0.499, 0.8344, 0.5805], ["N", 0.5022, 0.3363, 0.5799], ["N", 0.6672, 0.668, 0.5796], ["N", 0.8346, 0.0026, 0.5817], ["N", 0.6675, 0.1627, 0.5808], ["N", 0.8339, 0.5042, 0.581], ["N", 0.0067, 0.8373, 0.5793], ["N", 0.9959, 0.3327, 0.582], ["Ga", 0.1673, 0.6664, 0.5407], ["Ga", 0.3323, 0.9997, 0.5393], ["Ga", 0.1697, 0.17, 0.5383], ["Ga", 0.3341, 0.5009, 0.5401], ["Ga", 0.4967, 0.8329, 0.5387], ["Ga", 0.5004, 0.334, 0.5391], ["Ga", 0.666, 0.6642, 0.5381], ["Ga", 0.8334, 0.0026, 0.5379], ["Ga", 0.6669, 0.1659, 0.5395], ["Ga", 0.8339, 0.4998, 0.5395], ["Ga", 0.0016, 0.832, 0.538], ["Ga", 0.9993, 0.3336, 0.5403], ["N", 0.0, 0.5, 0.5257], ["N", 0.1667, 0.8333, 0.5257], ["N", 0.0, 0.0, 0.5257], ["N", 0.1667, 0.3333, 0.5257], ["N", 0.3333, 0.6667, 0.5257], ["N", 0.3333, 0.1667, 0.5257], ["N", 0.5, 0.5, 0.5257], ["N", 0.6667, 0.8333, 0.5257], ["N", 0.5, 0.0, 0.5257], ["N", 0.6667, 0.3333, 0.5257], ["N", 0.8333, 0.6667, 0.5257], ["N", 0.8333, 0.1667, 0.5257], ["Ga", 0.0, 0.5, 0.4842], ["Ga", 0.1667, 0.8333, 0.4842], ["Ga", 0.0, 0.0, 0.4842], ["Ga", 0.1667, 0.3333, 0.4842], ["Ga", 0.3333, 0.6667, 0.4842], ["Ga", 0.3333, 0.1667, 0.4842], ["Ga", 0.5, 0.5, 0.4842], ["Ga", 0.6667, 0.8333, 0.4842], ["Ga", 0.5, 0.0, 0.4842], ["Ga", 0.6667, 0.3333, 0.4842], ["Ga", 0.8333, 0.6667, 0.4842], ["Ga", 0.8333, 0.1667, 0.4842], ["N", 0.1667, 0.6667, 0.4707], ["N", 0.3333, 1.0, 0.4707], ["N", 0.1667, 0.1667, 0.4707], ["N", 0.3333, 0.5, 0.4707], ["N", 0.5, 0.8333, 0.4707], ["N", 0.5, 0.3333, 0.4707], ["N", 0.6667, 0.6667, 0.4707], ["N", 0.8333, 1.0, 0.4707], ["N", 0.6667, 0.1667, 0.4707], ["N", 0.8333, 0.5, 0.4707], ["N", 0.0, 0.8333, 0.4707], ["N", 1.0, 0.3333, 0.4707], ["Ga", 0.1667, 0.6667, 0.4292], ["Ga", 0.3333, 1.0, 0.4292], ["Ga", 0.1667, 0.1667, 0.4292], ["Ga", 0.3333, 0.5, 0.4292], ["Ga", 0.5, 0.8333, 0.4292], ["Ga", 0.5, 0.3333, 0.4292], ["Ga", 0.6667, 0.6667, 0.4292], ["Ga", 0.8333, 1.0, 0.4292], ["Ga", 0.6667, 0.1667, 0.4292], ["Ga", 0.8333, 0.5, 0.4292], ["Ga", 0.0, 0.8333, 0.4292], ["Ga", 1.0, 0.3333, 0.4292], ["N", 0.0, 0.5, 0.4157], ["N", 0.1667, 0.8333, 0.4157], ["N", 0.0, 0.0, 0.4157], ["N", 0.1667, 0.3333, 0.4157], ["N", 0.3333, 0.6667, 0.4157], ["N", 0.3333, 0.1667, 0.4157], ["N", 0.5, 0.5, 0.4157], ["N", 0.6667, 0.8333, 0.4157], ["N", 0.5, 0.0, 0.4157], ["N", 0.6667, 0.3333, 0.4157], ["N", 0.8333, 0.6667, 0.4157], ["N", 0.8333, 0.1667, 0.4157], ["Ga", 0.0, 0.5, 0.3742], ["Ga", 0.1667, 0.8333, 0.3742], ["Ga", 0.0, 0.0, 0.3742], ["Ga", 0.1667, 0.3333, 0.3742], ["Ga", 0.3333, 0.6667, 0.3742], ["Ga", 0.3333, 0.1667, 0.3742], ["Ga", 0.5, 0.5, 0.3742], ["Ga", 0.6667, 0.8333, 0.3742], ["Ga", 0.5, 0.0, 0.3742], ["Ga", 0.6667, 0.3333, 0.3742], ["Ga", 0.8333, 0.6667, 0.3742], ["Ga", 0.8333, 0.1667, 0.3742], ["N", 0.1667, 0.6667, 0.3607], ["N", 0.3333, 1.0, 0.3607], ["N", 0.1667, 0.1667, 0.3607], ["N", 0.3333, 0.5, 0.3607], ["N", 0.5, 0.8333, 0.3607], ["N", 0.5, 0.3333, 0.3607], ["N", 0.6667, 0.6667, 0.3607], ["N", 0.8333, 1.0, 0.3607], ["N", 0.6667, 0.1667, 0.3607], ["N", 0.8333, 0.5, 0.3607], ["N", 0.0, 0.8333, 0.3607], ["N", 1.0, 0.3333, 0.3607], ["H", 0.3333, 1.0, 0.3391], ["H", 0.1667, 0.1667, 0.3391], ["H", 0.3333, 0.5, 0.3391], ["H", 0.5, 0.8333, 0.3391], ["H", 0.6667, 0.6667, 0.3391], ["H", 0.6667, 0.1667, 0.3391], ["H", 0.8333, 0.5, 0.3391], ["H", 0.0, 0.8333, 0.3391], ["H", 1.0, 0.3333, 0.3391], ["Ga", 0.9996, 0.4986, 1.0], ["Ga", 0.1703, 0.8394, 0.0098], ["Ga", 0.0048, 0.0092, 0.0007], ["Ga", 0.1638, 0.3311, 0.0005], ["Ga", 0.3437, 0.6677, 0.998], ["Ga", 0.3422, 0.172, 0.0015], ["Ga", 0.506, 0.5031, 0.9999], ["Ga", 0.6757, 0.839, 0.9993], ["Ga", 0.5001, 0.9982, 0.9983], ["Ga", 0.6682, 0.3408, 0.0003], ["Ga", 0.8413, 0.6692, 0.9973], ["Ga", 0.8298, 0.172, 0.9987], ["N", 0.174, 0.6705, 0.0121], ["N", 0.3388, 0.0037, 0.0148], ["N", 0.1731, 0.1696, 0.0146], ["N", 0.3352, 0.5006, 0.0129], ["N", 0.5049, 0.8338, 0.0128], ["N", 0.5033, 0.339, 0.015], ["N", 0.6747, 0.6704, 0.0125], ["N", 0.837, 0.0079, 0.0133], ["N", 0.662, 0.1681, 0.0129], ["N", 0.8386, 0.5061, 0.0139], ["N", 0.0014, 0.8378, 0.0137], ["N", 0.999, 0.334, 0.0138], ["Ga", 0.1677, 0.664, 0.0555], ["Ga", 0.3372, 0.0033, 0.0564], ["Ga", 0.1676, 0.1673, 0.0554], ["Ga", 0.3339, 0.4998, 0.0545], ["Ga", 0.5008, 0.8333, 0.0544], ["Ga", 0.501, 0.3348, 0.0556], ["Ga", 0.6678, 0.6671, 0.0543], ["Ga", 0.8332, 0.0014, 0.0547], ["Ga", 0.6663, 0.167, 0.0544], ["Ga", 0.8337, 0.501, 0.0549], ["Ga", 0.9968, 0.8333, 0.0559], ["Ga", 0.9994, 0.3325, 0.055], ["N", 0.0, 0.5, 0.0686], ["N", 0.1667, 0.8333, 0.0686], ["N", 0.0, 0.0, 0.0686], ["N", 0.1667, 0.3333, 0.0686], ["N", 0.3333, 0.6667, 0.0686], ["N", 0.3333, 0.1667, 0.0686], ["N", 0.5, 0.5, 0.0686], ["N", 0.6667, 0.8333, 0.0686], ["N", 0.5, 0.0, 0.0686], ["N", 0.6667, 0.3333, 0.0686], ["N", 0.8333, 0.6667, 0.0686], ["N", 0.8333, 0.1667, 0.0686], ["Ga", 0.0, 0.5, 0.11], ["Ga", 0.1667, 0.8333, 0.11], ["Ga", 0.0, 0.0, 0.11], ["Ga", 0.1667, 0.3333, 0.11], ["Ga", 0.3333, 0.6667, 0.11], ["Ga", 0.3333, 0.1667, 0.11], ["Ga", 0.5, 0.5, 0.11], ["Ga", 0.6667, 0.8333, 0.11], ["Ga", 0.5, 0.0, 0.11], ["Ga", 0.6667, 0.3333, 0.11], ["Ga", 0.8333, 0.6667, 0.11], ["Ga", 0.8333, 0.1667, 0.11], ["N", 0.1667, 0.6667, 0.1236], ["N", 0.3333, 1.0, 0.1236], ["N", 0.1667, 0.1667, 0.1236], ["N", 0.3333, 0.5, 0.1236], ["N", 0.5, 0.8333, 0.1236], ["N", 0.5, 0.3333, 0.1236], ["N", 0.6667, 0.6667, 0.1236], ["N", 0.8333, 1.0, 0.1236], ["N", 0.6667, 0.1667, 0.1236], ["N", 0.8333, 0.5, 0.1236], ["N", 0.0, 0.8333, 0.1236], ["N", 1.0, 0.3333, 0.1236], ["Ga", 0.1667, 0.6667, 0.165], ["Ga", 0.3333, 1.0, 0.165], ["Ga", 0.1667, 0.1667, 0.165], ["Ga", 0.3333, 0.5, 0.165], ["Ga", 0.5, 0.8333, 0.165], ["Ga", 0.5, 0.3333, 0.165], ["Ga", 0.6667, 0.6667, 0.165], ["Ga", 0.8333, 1.0, 0.165], ["Ga", 0.6667, 0.1667, 0.165], ["Ga", 0.8333, 0.5, 0.165], ["Ga", 0.0, 0.8333, 0.165], ["Ga", 1.0, 0.3333, 0.165], ["N", 0.0, 0.5, 0.1786], ["N", 0.1667, 0.8333, 0.1786], ["N", 0.0, 0.0, 0.1786], ["N", 0.1667, 0.3333, 0.1786], ["N", 0.3333, 0.6667, 0.1786], ["N", 0.3333, 0.1667, 0.1786], ["N", 0.5, 0.5, 0.1786], ["N", 0.6667, 0.8333, 0.1786], ["N", 0.5, 0.0, 0.1786], ["N", 0.6667, 0.3333, 0.1786], ["N", 0.8333, 0.6667, 0.1786], ["N", 0.8333, 0.1667, 0.1786], ["Ga", 0.0, 0.5, 0.22], ["Ga", 0.1667, 0.8333, 0.22], ["Ga", 0.0, 0.0, 0.22], ["Ga", 0.1667, 0.3333, 0.22], ["Ga", 0.3333, 0.6667, 0.22], ["Ga", 0.3333, 0.1667, 0.22], ["Ga", 0.5, 0.5, 0.22], ["Ga", 0.6667, 0.8333, 0.22], ["Ga", 0.5, 0.0, 0.22], ["Ga", 0.6667, 0.3333, 0.22], ["Ga", 0.8333, 0.6667, 0.22], ["Ga", 0.8333, 0.1667, 0.22], ["N", 0.1667, 0.6667, 0.2336], ["N", 0.3333, 1.0, 0.2336], ["N", 0.1667, 0.1667, 0.2336], ["N", 0.3333, 0.5, 0.2336], ["N", 0.5, 0.8333, 0.2336], ["N", 0.5, 0.3333, 0.2336], ["N", 0.6667, 0.6667, 0.2336], ["N", 0.8333, 1.0, 0.2336], ["N", 0.6667, 0.1667, 0.2336], ["N", 0.8333, 0.5, 0.2336], ["N", 0.0, 0.8333, 0.2336], ["N", 1.0, 0.3333, 0.2336], ["H", 0.3333, 1.0, 0.2552], ["H", 0.1667, 0.1667, 0.2552], ["H", 0.3333, 0.5, 0.2552], ["H", 0.5, 0.8333, 0.2552], ["H", 0.6667, 0.6667, 0.2552], ["H", 0.6667, 0.1667, 0.2552], ["H", 0.8333, 0.5, 0.2552], ["H", 0.0, 0.8333, 0.2552], ["H", 1.0, 0.3333, 0.2552], ["O", 0.2222, 0.687, 0.6878], ["O", 0.1661, 0.3345, 0.6332], ["O", 0.5711, 0.8809, 0.6794], ["O", 0.0833, 0.6178, 0.9042], ["O", 0.7566, 0.8785, 0.761], ["La", 0.6215, 0.1458, 0.6645], ["O", 0.6679, 0.3153, 0.6312], ["O", 0.808, 0.4054, 0.8808], ["O", 0.9706, 0.7927, 0.7388], ["O", 0.8682, 0.0478, 0.8321], ["O", 0.4595, 0.9576, 0.9608], ["La", 0.235, 0.1354, 0.8156], ["O", 0.6326, 0.607, 0.7128], ["O", 0.5105, 0.5226, 0.7699], ["La", 0.8078, 0.8799, 0.8682], ["O", 0.9775, 0.3469, 0.8137], ["Mg", 0.0869, 0.6594, 0.6583], ["La", 0.1135, 0.719, 0.8143], ["Mg", 0.4978, 0.3436, 0.9404], ["O", 0.3196, 0.3305, 0.9181], ["La", 0.201, 0.876, 0.7161], ["Mg", 0.9913, 0.8769, 0.939], ["O", 0.965, 0.9582, 0.9046], ["O", 0.0334, 0.3029, 0.8931], ["O", 0.6073, 0.1486, 0.8511], ["O", 0.8158, 0.8362, 0.6791], ["Mg", 0.4926, 0.074, 0.8175], ["O", 0.396, 0.9863, 0.6844], ["Mg", 0.5484, 0.9806, 0.8732], ["Mg", 0.9542, 0.5918, 0.8718], ["O", 0.0237, 0.0307, 0.9622], ["O", 0.8342, 0.1585, 0.6377], ["Mg", 0.1186, 0.5069, 0.709], ["Mg", 0.2083, 0.1733, 0.947], ["O", 0.5728, 0.4254, 0.8476], ["Mg", 0.3357, 0.342, 0.6472], ["Mg", 0.2076, 0.2877, 0.8835], ["O", 0.4026, 0.9258, 0.9024], ["O", 0.4558, 0.2104, 0.798], ["La", 0.641, 0.4671, 0.799], ["O", 0.6535, 0.3429, 0.6948], ["O", 0.9846, 0.4939, 0.6355], ["O", 0.8846, 0.196, 0.7667], ["Mg", 0.5167, 0.7897, 0.8175], ["Mg", 0.4103, 0.0614, 0.9335], ["O", 0.8104, 0.1876, 0.9601], ["O", 0.6698, 0.3837, 0.963], ["O", 0.9889, 0.7704, 0.8565], ["Mg", 0.979, 0.6294, 0.754], ["Mg", 0.8189, 0.8921, 0.8018], ["Mg", 0.324, 0.4692, 0.9461], ["Mg", 0.2892, 0.0204, 0.6537], ["La", 0.1911, 0.9361, 0.8795], ["La", 0.8575, 0.2441, 0.8542], ["O", 0.6707, 0.7297, 0.8225], ["Mg", 0.0081, 0.3374, 0.6503], ["O", 0.185, 0.7296, 0.7617], ["O", 0.6347, 0.6963, 0.9058], ["O", 0.8658, 0.7009, 0.958], ["La", 0.925, 0.1275, 0.9286], ["O", 0.4091, 0.9983, 0.7431], ["O", 0.2711, 0.4608, 0.8608], ["La", 0.525, 0.6567, 0.6732], ["O", 0.1873, 0.9353, 0.9313], ["O", 0.9503, 0.6769, 0.6821], ["La", 0.5113, 0.5791, 0.8641], ["O", 0.5093, 0.512, 0.9603], ["O", 0.2081, 0.3201, 0.798], ["O", 0.4626, 0.9908, 0.6319], ["La", 0.8477, 0.0473, 0.6887], ["Mg", 0.2203, 0.1971, 0.7055], ["Mg", 0.7612, 0.31, 0.7252], ["O", 0.7002, 0.0996, 0.7188], ["O", 0.3772, 0.6815, 0.6356], ["Mg", 0.3185, 0.3735, 0.7616], ["O", 0.2072, 0.4418, 0.7393], ["Mg", 0.1435, 0.5071, 0.8813], ["O", 0.368, 0.1772, 0.963], ["Mg", 0.683, 0.6715, 0.9448], ["O", 0.0023, 0.5127, 0.9616], ["Mg", 0.8761, 0.3681, 0.779], ["O", 0.894, 0.5609, 0.7911], ["O", 0.5578, 0.9636, 0.7948], ["O", 0.2893, 0.9464, 0.8292], ["O", 0.5334, 0.8078, 0.8592], ["O", 0.3193, 0.6587, 0.8025], ["O", 0.3614, 0.2492, 0.7373], ["Mg", 0.8354, 0.7213, 0.7085], ["Mg", 0.9832, 0.846, 0.6593], ["Mg", 0.1905, 0.4695, 0.8218], ["O", 0.334, 0.1804, 0.6317], ["Mg", 0.014, 0.2783, 0.7354], ["O", 0.7312, 0.0295, 0.8958], ["La", 0.7438, 0.5115, 0.6563], ["O", 0.1591, 0.3143, 0.9621], ["O", 0.6815, 0.3157, 0.7621], ["Mg", 0.5152, 0.3974, 0.7131], ["Mg", 0.9597, 0.959, 0.7515], ["O", 0.8482, 0.717, 0.63], ["O", 0.6926, 0.8437, 0.9605], ["Mg", 0.9938, 0.1873, 0.7983], ["O", 0.0883, 0.5654, 0.8477], ["La", 0.1752, 0.721, 0.9441], ["Mg", 0.5071, 0.9328, 0.7153], ["Mg", 0.2819, 0.6111, 0.761], ["Mg", 0.7043, 0.031, 0.7618], ["O", 0.1547, 0.836, 0.6358], ["La", 0.5433, 0.8503, 0.9278], ["O", 0.5495, 0.2437, 0.9129], ["O", 0.1477, 0.0105, 0.6816], ["Mg", 0.5928, 0.6974, 0.7483], ["O", 0.3408, 0.6513, 0.9573], ["O", 0.5242, 0.5077, 0.6343], ["O", 0.9559, 0.4552, 0.7371], ["O", 0.3698, 0.3821, 0.6864], ["O", 0.0284, 0.112, 0.7234], ["O", 0.2076, 0.1358, 0.8636], ["La", 0.8107, 0.3722, 0.9314], ["Mg", 0.3861, 0.83, 0.6596], ["Mg", 0.3923, 0.863, 0.7706], ["Mg", 0.6032, 0.3019, 0.8732], ["Mg", 0.4779, 0.1859, 0.7575], ["O", 0.0196, 0.0114, 0.7905], ["O", 0.4592, 0.7687, 0.7427], ["O", 0.9925, 0.3153, 0.6914]]}, "structure_after_r2scan": {"lattice_angstrom": [[9.567, 5.524, 0.0], [-9.567, 5.524, 0.0], [0.0, 0.0, 47.214]], "sites_fractional": [["Ga", 0.998, 0.4981, 0.5957], ["Ga", 0.1686, 0.8319, 0.5964], ["Ga", 0.0034, 0.001, 0.5868], ["Ga", 0.164, 0.3333, 0.5952], ["Ga", 0.332, 0.6626, 0.5972], ["Ga", 0.3366, 0.1668, 0.5938], ["Ga", 0.498, 0.4995, 0.5966], ["Ga", 0.664, 0.8301, 0.5879], ["Ga", 0.4977, 0.002, 0.5938], ["Ga", 0.6667, 0.3344, 0.5948], ["Ga", 0.8373, 0.67, 0.5935], ["Ga", 0.8294, 0.166, 0.5975], ["N", 0.1672, 0.6658, 0.5818], ["N", 0.3297, 0.9976, 0.5801], ["N", 0.1682, 0.1689, 0.58], ["N", 0.3328, 0.4992, 0.5814], ["N", 0.4986, 0.8329, 0.5809], ["N", 0.5013, 0.3363, 0.5806], ["N", 0.665, 0.6642, 0.5806], ["N", 0.8329, 0.9999, 0.5814], ["N", 0.6675, 0.1668, 0.581], ["N", 0.8341, 0.5015, 0.5807], ["N", 0.0053, 0.8353, 0.5797], ["N", 0.9954, 0.3291, 0.5814], ["Ga", 0.1667, 0.6663, 0.5405], ["Ga", 0.332, 0.9993, 0.5395], ["Ga", 0.1695, 0.1697, 0.5386], ["Ga", 0.3336, 0.5003, 0.5403], ["Ga", 0.4971, 0.8328, 0.5391], ["Ga", 0.5008, 0.3343, 0.5398], ["Ga", 0.6657, 0.6638, 0.5389], ["Ga", 0.833, 0.002, 0.5383], ["Ga", 0.667, 0.1673, 0.5399], ["Ga", 0.8337, 0.4992, 0.5397], ["Ga", 0.0016, 0.8318, 0.5385], ["Ga", 0.9995, 0.3332, 0.5402], ["N", 0.0, 0.5, 0.5257], ["N", 0.1667, 0.8333, 0.5257], ["N", 0.0, 0.0, 0.5257], ["N", 0.1667, 0.3333, 0.5257], ["N", 0.3333, 0.6667, 0.5257], ["N", 0.3333, 0.1667, 0.5257], ["N", 0.5, 0.5, 0.5257], ["N", 0.6667, 0.8333, 0.5257], ["N", 0.5, 0.0, 0.5257], ["N", 0.6667, 0.3333, 0.5257], ["N", 0.8333, 0.6667, 0.5257], ["N", 0.8333, 0.1667, 0.5257], ["Ga", 0.0, 0.5, 0.4842], ["Ga", 0.1667, 0.8333, 0.4842], ["Ga", 0.0, 0.0, 0.4842], ["Ga", 0.1667, 0.3333, 0.4842], ["Ga", 0.3333, 0.6667, 0.4842], ["Ga", 0.3333, 0.1667, 0.4842], ["Ga", 0.5, 0.5, 0.4842], ["Ga", 0.6667, 0.8333, 0.4842], ["Ga", 0.5, 0.0, 0.4842], ["Ga", 0.6667, 0.3333, 0.4842], ["Ga", 0.8333, 0.6667, 0.4842], ["Ga", 0.8333, 0.1667, 0.4842], ["N", 0.1667, 0.6667, 0.4707], ["N", 0.3333, 1.0, 0.4707], ["N", 0.1667, 0.1667, 0.4707], ["N", 0.3333, 0.5, 0.4707], ["N", 0.5, 0.8333, 0.4707], ["N", 0.5, 0.3333, 0.4707], ["N", 0.6667, 0.6667, 0.4707], ["N", 0.8333, 1.0, 0.4707], ["N", 0.6667, 0.1667, 0.4707], ["N", 0.8333, 0.5, 0.4707], ["N", 0.0, 0.8333, 0.4707], ["N", 1.0, 0.3333, 0.4707], ["Ga", 0.1667, 0.6667, 0.4292], ["Ga", 0.3333, 1.0, 0.4292], ["Ga", 0.1667, 0.1667, 0.4292], ["Ga", 0.3333, 0.5, 0.4292], ["Ga", 0.5, 0.8333, 0.4292], ["Ga", 0.5, 0.3333, 0.4292], ["Ga", 0.6667, 0.6667, 0.4292], ["Ga", 0.8333, 1.0, 0.4292], ["Ga", 0.6667, 0.1667, 0.4292], ["Ga", 0.8333, 0.5, 0.4292], ["Ga", 0.0, 0.8333, 0.4292], ["Ga", 1.0, 0.3333, 0.4292], ["N", 0.0, 0.5, 0.4157], ["N", 0.1667, 0.8333, 0.4157], ["N", 0.0, 0.0, 0.4157], ["N", 0.1667, 0.3333, 0.4157], ["N", 0.3333, 0.6667, 0.4157], ["N", 0.3333, 0.1667, 0.4157], ["N", 0.5, 0.5, 0.4157], ["N", 0.6667, 0.8333, 0.4157], ["N", 0.5, 0.0, 0.4157], ["N", 0.6667, 0.3333, 0.4157], ["N", 0.8333, 0.6667, 0.4157], ["N", 0.8333, 0.1667, 0.4157], ["Ga", 0.0, 0.5, 0.3742], ["Ga", 0.1667, 0.8333, 0.3742], ["Ga", 0.0, 0.0, 0.3742], ["Ga", 0.1667, 0.3333, 0.3742], ["Ga", 0.3333, 0.6667, 0.3742], ["Ga", 0.3333, 0.1667, 0.3742], ["Ga", 0.5, 0.5, 0.3742], ["Ga", 0.6667, 0.8333, 0.3742], ["Ga", 0.5, 0.0, 0.3742], ["Ga", 0.6667, 0.3333, 0.3742], ["Ga", 0.8333, 0.6667, 0.3742], ["Ga", 0.8333, 0.1667, 0.3742], ["N", 0.1667, 0.6667, 0.3607], ["N", 0.3333, 1.0, 0.3607], ["N", 0.1667, 0.1667, 0.3607], ["N", 0.3333, 0.5, 0.3607], ["N", 0.5, 0.8333, 0.3607], ["N", 0.5, 0.3333, 0.3607], ["N", 0.6667, 0.6667, 0.3607], ["N", 0.8333, 1.0, 0.3607], ["N", 0.6667, 0.1667, 0.3607], ["N", 0.8333, 0.5, 0.3607], ["N", 0.0, 0.8333, 0.3607], ["N", 1.0, 0.3333, 0.3607], ["H", 0.3333, 1.0, 0.3391], ["H", 0.1667, 0.1667, 0.3391], ["H", 0.3333, 0.5, 0.3391], ["H", 0.5, 0.8333, 0.3391], ["H", 0.6667, 0.6667, 0.3391], ["H", 0.6667, 0.1667, 0.3391], ["H", 0.8333, 0.5, 0.3391], ["H", 0.0, 0.8333, 0.3391], ["H", 1.0, 0.3333, 0.3391], ["Ga", 0.9972, 0.4964, 0.9999], ["Ga", 0.1703, 0.8379, 0.0084], ["Ga", 0.0042, 0.0079, 0.0004], ["Ga", 0.1636, 0.3311, 0.0006], ["Ga", 0.3422, 0.6657, 0.998], ["Ga", 0.3403, 0.1693, 0.001], ["Ga", 0.5034, 0.4997, 0.0001], ["Ga", 0.675, 0.8373, 0.9989], ["Ga", 0.4999, 0.9968, 0.9979], ["Ga", 0.6672, 0.3381, 0.9994], ["Ga", 0.8382, 0.666, 0.9977], ["Ga", 0.8302, 0.1708, 0.9983], ["N", 0.1726, 0.6687, 0.012], ["N", 0.3384, 0.0021, 0.0146], ["N", 0.1721, 0.1682, 0.0145], ["N", 0.3349, 0.4998, 0.0133], ["N", 0.5045, 0.8324, 0.0126], ["N", 0.5024, 0.336, 0.0147], ["N", 0.6723, 0.6684, 0.0127], ["N", 0.8365, 0.0062, 0.0131], ["N", 0.6622, 0.1667, 0.0127], ["N", 0.836, 0.5032, 0.0139], ["N", 0.0009, 0.836, 0.0134], ["N", 0.9983, 0.3327, 0.0139], ["Ga", 0.1676, 0.6643, 0.0551], ["Ga", 0.3368, 0.0029, 0.056], ["Ga", 0.1676, 0.1672, 0.0551], ["Ga", 0.3338, 0.4998, 0.0545], ["Ga", 0.5009, 0.8333, 0.0541], ["Ga", 0.5009, 0.3343, 0.0552], ["Ga", 0.6673, 0.6669, 0.0542], ["Ga", 0.8331, 0.0013, 0.0544], ["Ga", 0.6662, 0.1669, 0.054], ["Ga", 0.833, 0.5004, 0.0547], ["Ga", 0.9972, 0.8333, 0.0555], ["Ga", 0.9991, 0.3323, 0.0548], ["N", 0.0, 0.5, 0.0686], ["N", 0.1667, 0.8333, 0.0686], ["N", 0.0, 0.0, 0.0686], ["N", 0.1667, 0.3333, 0.0686], ["N", 0.3333, 0.6667, 0.0686], ["N", 0.3333, 0.1667, 0.0686], ["N", 0.5, 0.5, 0.0686], ["N", 0.6667, 0.8333, 0.0686], ["N", 0.5, 0.0, 0.0686], ["N", 0.6667, 0.3333, 0.0686], ["N", 0.8333, 0.6667, 0.0686], ["N", 0.8333, 0.1667, 0.0686], ["Ga", 0.0, 0.5, 0.11], ["Ga", 0.1667, 0.8333, 0.11], ["Ga", 0.0, 0.0, 0.11], ["Ga", 0.1667, 0.3333, 0.11], ["Ga", 0.3333, 0.6667, 0.11], ["Ga", 0.3333, 0.1667, 0.11], ["Ga", 0.5, 0.5, 0.11], ["Ga", 0.6667, 0.8333, 0.11], ["Ga", 0.5, 0.0, 0.11], ["Ga", 0.6667, 0.3333, 0.11], ["Ga", 0.8333, 0.6667, 0.11], ["Ga", 0.8333, 0.1667, 0.11], ["N", 0.1667, 0.6667, 0.1236], ["N", 0.3333, 1.0, 0.1236], ["N", 0.1667, 0.1667, 0.1236], ["N", 0.3333, 0.5, 0.1236], ["N", 0.5, 0.8333, 0.1236], ["N", 0.5, 0.3333, 0.1236], ["N", 0.6667, 0.6667, 0.1236], ["N", 0.8333, 1.0, 0.1236], ["N", 0.6667, 0.1667, 0.1236], ["N", 0.8333, 0.5, 0.1236], ["N", 0.0, 0.8333, 0.1236], ["N", 1.0, 0.3333, 0.1236], ["Ga", 0.1667, 0.6667, 0.165], ["Ga", 0.3333, 1.0, 0.165], ["Ga", 0.1667, 0.1667, 0.165], ["Ga", 0.3333, 0.5, 0.165], ["Ga", 0.5, 0.8333, 0.165], ["Ga", 0.5, 0.3333, 0.165], ["Ga", 0.6667, 0.6667, 0.165], ["Ga", 0.8333, 1.0, 0.165], ["Ga", 0.6667, 0.1667, 0.165], ["Ga", 0.8333, 0.5, 0.165], ["Ga", 0.0, 0.8333, 0.165], ["Ga", 1.0, 0.3333, 0.165], ["N", 0.0, 0.5, 0.1786], ["N", 0.1667, 0.8333, 0.1786], ["N", 0.0, 0.0, 0.1786], ["N", 0.1667, 0.3333, 0.1786], ["N", 0.3333, 0.6667, 0.1786], ["N", 0.3333, 0.1667, 0.1786], ["N", 0.5, 0.5, 0.1786], ["N", 0.6667, 0.8333, 0.1786], ["N", 0.5, 0.0, 0.1786], ["N", 0.6667, 0.3333, 0.1786], ["N", 0.8333, 0.6667, 0.1786], ["N", 0.8333, 0.1667, 0.1786], ["Ga", 0.0, 0.5, 0.22], ["Ga", 0.1667, 0.8333, 0.22], ["Ga", 0.0, 0.0, 0.22], ["Ga", 0.1667, 0.3333, 0.22], ["Ga", 0.3333, 0.6667, 0.22], ["Ga", 0.3333, 0.1667, 0.22], ["Ga", 0.5, 0.5, 0.22], ["Ga", 0.6667, 0.8333, 0.22], ["Ga", 0.5, 0.0, 0.22], ["Ga", 0.6667, 0.3333, 0.22], ["Ga", 0.8333, 0.6667, 0.22], ["Ga", 0.8333, 0.1667, 0.22], ["N", 0.1667, 0.6667, 0.2336], ["N", 0.3333, 1.0, 0.2336], ["N", 0.1667, 0.1667, 0.2336], ["N", 0.3333, 0.5, 0.2336], ["N", 0.5, 0.8333, 0.2336], ["N", 0.5, 0.3333, 0.2336], ["N", 0.6667, 0.6667, 0.2336], ["N", 0.8333, 1.0, 0.2336], ["N", 0.6667, 0.1667, 0.2336], ["N", 0.8333, 0.5, 0.2336], ["N", 0.0, 0.8333, 0.2336], ["N", 1.0, 0.3333, 0.2336], ["H", 0.3333, 1.0, 0.2552], ["H", 0.1667, 0.1667, 0.2552], ["H", 0.3333, 0.5, 0.2552], ["H", 0.5, 0.8333, 0.2552], ["H", 0.6667, 0.6667, 0.2552], ["H", 0.6667, 0.1667, 0.2552], ["H", 0.8333, 0.5, 0.2552], ["H", 0.0, 0.8333, 0.2552], ["H", 1.0, 0.3333, 0.2552], ["O", 0.2136, 0.6579, 0.689], ["O", 0.158, 0.3188, 0.6335], ["O", 0.5578, 0.8538, 0.6792], ["O", 0.0497, 0.5828, 0.9037], ["O", 0.7385, 0.8572, 0.7597], ["La", 0.6252, 0.162, 0.6653], ["O", 0.6684, 0.3373, 0.6333], ["O", 0.7894, 0.3772, 0.8793], ["O", 0.9589, 0.778, 0.7395], ["O", 0.844, 0.0121, 0.8319], ["O", 0.458, 0.953, 0.9606], ["La", 0.2164, 0.1141, 0.8156], ["O", 0.621, 0.6014, 0.7073], ["O", 0.4976, 0.4849, 0.7605], ["La", 0.7885, 0.8432, 0.867], ["O", 0.9564, 0.3193, 0.8152], ["Mg", 0.0853, 0.6449, 0.6579], ["La", 0.1013, 0.6997, 0.8127], ["Mg", 0.494, 0.3313, 0.9397], ["O", 0.3127, 0.3255, 0.9168], ["La", 0.1883, 0.8539, 0.7156], ["Mg", 0.9855, 0.8649, 0.9399], ["O", 0.9419, 0.9256, 0.9049], ["O", 0.0091, 0.2738, 0.8933], ["O", 0.5812, 0.1148, 0.8509], ["O", 0.8368, 0.8402, 0.6785], ["Mg", 0.4709, 0.0461, 0.8166], ["O", 0.3948, 0.9751, 0.6838], ["Mg", 0.5181, 0.9415, 0.8716], ["Mg", 0.9308, 0.5651, 0.8693], ["O", 0.0218, 0.0257, 0.9618], ["O", 0.8247, 0.1515, 0.6365], ["Mg", 0.0809, 0.4825, 0.7093], ["Mg", 0.2029, 0.1765, 0.947], ["O", 0.5522, 0.399, 0.847], ["Mg", 0.324, 0.3231, 0.6483], ["Mg", 0.1878, 0.265, 0.8834], ["O", 0.3786, 0.8899, 0.9025], ["O", 0.4321, 0.1828, 0.798], ["La", 0.6216, 0.4453, 0.7979], ["O", 0.6346, 0.335, 0.6972], ["O", 0.9963, 0.485, 0.634], ["O", 0.8667, 0.1747, 0.7671], ["Mg", 0.4987, 0.7581, 0.8158], ["Mg", 0.3966, 0.0449, 0.9329], ["O", 0.8119, 0.1822, 0.9599], ["O", 0.6665, 0.3715, 0.9618], ["O", 0.959, 0.7462, 0.8569], ["Mg", 0.9572, 0.6091, 0.754], ["Mg", 0.7997, 0.8638, 0.8004], ["Mg", 0.3255, 0.4658, 0.9451], ["Mg", 0.2898, 0.0147, 0.6546], ["La", 0.1664, 0.9097, 0.8789], ["La", 0.828, 0.2025, 0.8539], ["O", 0.6471, 0.6935, 0.819], ["Mg", 0.9995, 0.324, 0.6501], ["O", 0.1653, 0.7042, 0.7604], ["O", 0.6095, 0.6694, 0.9066], ["O", 0.8574, 0.6918, 0.9588], ["La", 0.8999, 0.094, 0.9275], ["O", 0.3938, 0.973, 0.743], ["O", 0.2469, 0.4341, 0.8601], ["La", 0.4307, 0.6113, 0.6791], ["O", 0.1764, 0.9139, 0.9318], ["O", 0.951, 0.6665, 0.6832], ["La", 0.485, 0.5464, 0.8648], ["O", 0.5052, 0.5012, 0.9607], ["O", 0.1916, 0.2998, 0.7975], ["O", 0.4767, 0.0026, 0.6315], ["La", 0.8215, 0.023, 0.6859], ["Mg", 0.1992, 0.1707, 0.7056], ["Mg", 0.7373, 0.2913, 0.7267], ["O", 0.6839, 0.0851, 0.719], ["O", 0.3485, 0.673, 0.6352], ["Mg", 0.2914, 0.3444, 0.7602], ["O", 0.1811, 0.4143, 0.7376], ["Mg", 0.1147, 0.4762, 0.8801], ["O", 0.3577, 0.1683, 0.9624], ["Mg", 0.6767, 0.6611, 0.9446], ["O", 0.9955, 0.5063, 0.9618], ["Mg", 0.8579, 0.3458, 0.7799], ["O", 0.8752, 0.5407, 0.7917], ["O", 0.5371, 0.9345, 0.7941], ["O", 0.2683, 0.9229, 0.8306], ["O", 0.5124, 0.7739, 0.8575], ["O", 0.3009, 0.6328, 0.8001], ["O", 0.3322, 0.2154, 0.7377], ["Mg", 0.8319, 0.7202, 0.7083], ["Mg", 0.9907, 0.8375, 0.6592], ["Mg", 0.1702, 0.4463, 0.821], ["O", 0.3313, 0.1707, 0.6318], ["Mg", 0.9858, 0.2507, 0.7338], ["O", 0.7082, 0.9995, 0.8947], ["La", 0.7102, 0.5254, 0.6611], ["O", 0.1618, 0.317, 0.9625], ["O", 0.6594, 0.2914, 0.7639], ["Mg", 0.4966, 0.3904, 0.7179], ["Mg", 0.9452, 0.9444, 0.7507], ["O", 0.8523, 0.7061, 0.6305], ["O", 0.6923, 0.8388, 0.96], ["Mg", 0.9758, 0.1638, 0.798], ["O", 0.0777, 0.5534, 0.8468], ["La", 0.1683, 0.703, 0.9409], ["Mg", 0.4951, 0.9179, 0.7136], ["Mg", 0.2573, 0.5842, 0.7587], ["Mg", 0.6875, 0.0115, 0.7611], ["O", 0.1607, 0.8293, 0.636], ["La", 0.5326, 0.8347, 0.9277], ["O", 0.5311, 0.2215, 0.9121], ["O", 0.149, 0.998, 0.6819], ["Mg", 0.5792, 0.6783, 0.7454], ["O", 0.339, 0.6443, 0.9578], ["O", 0.4987, 0.5015, 0.6358], ["O", 0.9309, 0.4327, 0.7384], ["O", 0.3467, 0.3602, 0.6881], ["O", 0.0049, 0.0906, 0.7218], ["O", 0.1878, 0.1119, 0.8643], ["La", 0.8119, 0.3636, 0.93], ["Mg", 0.3971, 0.8404, 0.6562], ["Mg", 0.3773, 0.8331, 0.7689], ["Mg", 0.5835, 0.2739, 0.8723], ["Mg", 0.4546, 0.1593, 0.7574], ["O", 0.0025, 0.9908, 0.79], ["O", 0.4374, 0.7375, 0.7398], ["O", 0.9643, 0.298, 0.6906]]}, "definitions": "The barrier for holes is the channel's valence edge less the insulator's, and that for electrons is the insulator's conduction edge less the channel's. By our own rule, the glass's valence edge passes over one filled level for every 20 anions, which in oxides usually puts it 0.2 to 0.7 eV under the highest, and with nitrogen can put it further. Its conduction edge passes over up to as many empty levels that are spread over fewer than ten atoms.", "run_times": ["r²SCAN and HSE06 on the channel's crystal (4 atoms): 11 s on 16 vCPUs (Intel Xeon).", "melt, quench and vibrations of the glass with PET-MAD, 6 runs (114 atoms): 1,351 to 1,488 s each on 4 vCPUs (Intel Xeon).", "r²SCAN relaxation of the glass in the DFT code, 6 runs (114 atoms): 117 to 315 s each on 16 vCPUs (AMD EPYC, Intel Xeon).", "levels of the glass in the DFT code, once with HSE06 and twice with dielectric-dependent PBE0, 6 runs (114 atoms): 293 to 577 s each on 16 vCPUs (AMD EPYC, Intel Xeon).", "melt and quench of the insulator on the channel with PET-MAD, 10 runs (293 atoms): 881 to 1,518 s each on 16 vCPUs (AMD EPYC, Intel Xeon).", "r²SCAN relaxation of the stack in the DFT code, 10 runs (383 atoms): 364 to 994 s each on 16 vCPUs (AMD EPYC, Intel Xeon)."]}